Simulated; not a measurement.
{"formula": "TiTaVO6", "space_group": "P4_2nm", "property": "magnetic ground state among collinear orders", "method": {"name": "r²SCAN+U (U = 1.4 eV on Ti and 1 eV on V)", "program": "dft", "known_error": "On oxides and halides with a U in our tests, it told rightly whether a magnet has a net moment or is an antiferromagnet in 158 of 184, missed measured ordered moments by 0.3 μB on average, and gave an order to 10 of 11 that really have none. Its competing phases and elements may have used one too. Put on one zero, their energies agreed within 0.13 meV per atom in nine of ten, but about one magnetic run in fifty ended in another state."}, "notes": ["The moments are spins alone, and a site's is that within a sphere whose radius is about 0.4 of its atom's shortest bond.", "The values with spin–orbit coupling rest on a further run, with no atom moved and the spins started along c. All the others leave it out.", "In our tests on oxides, the gap in r²SCAN with a U missed measured ones by 0.5 eV on average, and was about as often too wide as too narrow."], "caution": "Some of these results are doubtful; see the notes after them.", "structure": {"cell": {"a": 4.651, "c": 9.048}, "sites": [["Ti", "2a", 0, 0, 0], ["Ta", "2a", 0, 0, 0.3377], ["V", "2a", 0, 0, 0.6693], ["O", "4c", 0.1946, 0.1946, 0.1686], ["O", "4c", 0.1976, 0.1976, 0.84], ["O", "4c", 0.2012, 0.2012, 0.4989]], "relaxed_in": "r²SCAN+U (U = 1.4 eV on Ti and 1 eV on V)", "starting_structure": "a calculated one from the Alexandria database"}, "values": {"magnetic_order": "antiferromagnetic", "kind_of_order_is_decided_in_this_method": true, "net_moment_μB_per_formula_unit": 0.0, "site_moments_μB": {"V": [1.52, -1.52]}, "with_spin_orbit": {"sizes_of_spin_moments_μB": {"V": 1.52}}, "without_it_on_the_same_k_points": {"sizes_of_spin_moments_μB": {"V": 1.52}}, "list_of_orders": [{"order": "the ground state's order (spins opposed in half of the V–V pairs at 4.65 Å and half at 5.59 Å)", "energy_meV_per_magnetic_atom": -2.5}, {"order": "spins opposed in none of the V–V pairs at 4.65 Å and half at 5.59 Å", "energy_meV_per_magnetic_atom": 0.0}, {"order": "parallel spins", "energy_meV_per_magnetic_atom": 0}, {"order": "spins opposed in all of the V–V pairs at 4.65 Å and half at 5.59 Å", "energy_meV_per_magnetic_atom": 0.1}]}, "ground_state": {"method": "r²SCAN+U", "program": "dft", "energy_above_hull_meV_per_atom": 4}, "notes_on_the_results": {"notes": ["By their coarse meshes of k-points, the list's energies can be several meV off.", "Spins are opposed in half of the V–V pairs at 4.65 Å and in half at 5.59 Å. The spins form (100) layers 2.3 Å apart, two up and two down.", "This is the lowest state found from eight collinear starts. The list's distances and energies, per V, are from rougher runs with fewer k-points, on the structure relaxed from parallel spins. With the full k-points, and relaxed only where that promised a gain, this state lies 2.4 meV per V below parallel spins. Relaxing this order promised next to no gain, so its structure is the one to which the parallel start relaxed. The list leaves out further states, from +0.5 up.", "The electrons with a U may settle in several states, and this is the lowest that a search found in this cell."]}}